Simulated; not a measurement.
{"formula": "CaTiNbIr2", "space_group": "I-4m2", "property": "Mössbauer parameters", "of": {"nucleus": "193Ir"}, "method": {"name": "r²SCAN", "program": "dft", "known_error": "These runs use's own PAW data, which differ from the ground state's."}, "notes": ["Spin–orbit coupling is left out, which can move the gradients at and beside Ir. In our tests it moved some heavy elements' by next to nothing, and Bi's in Bi₂Se₃ by over half."], "values": {"sites": {"Ir": {"isomer_shift_mm_per_s": 2.94, "quadrupole_splitting_mm_per_s": -3.95, "Vzz_1e21_V_per_m2": -25.5, "asymmetry": 0.13, "Vzz_axis": "along c (towards a neighbouring Ir)"}}}, "structure": {"cell": {"a": 4.36, "c": 10.533}, "sites": [["Ca", "2a", 0, 0, 0], ["Ti", "2c", 0, 0.5, 0.25], ["Nb", "2d", 0, 0.5, 0.75], ["Ir", "4e", 0, 0, 0.3781]], "relaxed_in": "r²SCAN", "starting_structure": "a calculated one from the Open Quantum Materials Database"}, "ground_state": {"method": "r²SCAN", "program": "dft", "energy_above_hull_meV_per_atom": 0, "magnetic_order": "none"}, "notes_on_the_results": {"notes": ["The parameters are for atoms at rest. Velocities are for the γ ray of 73 keV. The splitting has the sign of eQVzz, for the ground level's tabulated quadrupole moment Q of +751 mb (Stone, IAEA, INDC(NDS)-0833, 2021).", "By Löwdin's projections in the DFT code, Ir's d orbitals hold 7.97 electrons, and dxy + dx²−y² − (dxz + dyz)/2 − dz² is +0.02, with z along the axis of Vzz. These counts move charge from anions to cations, so they compare only between sites with like neighbours, and to about 0.03 electron. A positive imbalance makes Vzz more positive, but uneven p orbitals, which aren't counted, often outweigh it.", "The isomer shift is against Ir metal, from the density at the nucleus by a straight line that is fitted to the measured shifts of 7 sites. So few sites make the known error itself unsure, and five of them are complex ions, which we calculated in salts of our own choice."]}, "run_times": {"this_property": ["r²SCAN single point with electric field gradients (5 atoms, 4,000 k-points): 85 s on 4 vCPUs (Intel Xeon).", "r²SCAN single point with electric field gradients on a coarser k-mesh as a check (5 atoms, 1,944 k-points): 26 s on 4 vCPUs (Intel Xeon).", "r²SCAN single point (5 atoms, 864 k-points): 15 s on 4 vCPUs (AMD EPYC).", "Together these used 8.4 vCPU-minutes."]}}